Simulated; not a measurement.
{"formula": "Na2Cu2Te3", "space_group": "C2/m", "property": "Bader charges", "method": {"name": "r²SCAN+rVV10, with Bader's analysis of the density", "program": "our DFT code", "known_error": "In our tests on over 100 crystals, our DFT code's and VASP's mean charges of an element differed by 0.01 e in the median, and by about 0.3 e at most, in perchlorates, where our DFT code's match a calculation with all the electrons."}, "notes": ["Sites are numbered by element in the order of the structure's list, and are given only where an element's atoms differ by 0.05 e or more.", "A Bader charge is not an oxidation state: in a salt it's usually smaller, and in an alloy it also counts how the atoms share the space.", "Our own script averages the atoms' charges, and gives any maximum of the density on a bond between two like atoms of a non-metal or metalloid to those atoms.", "Electrons between the atoms, as in an electride, count as an atom's unless the density has a maximum there.", "The values leave out spin–orbit coupling."], "structure": {"cell": {"a": 17.154, "b": 4.121, "c": 11.958, "beta": 124.55}, "sites": [["Na", "4i", 0.1094, 0, 0.4549], ["Na", "4i", 0.2305, 0, 0.8383], ["Cu", "4i", 0.0805, 0, 0.162], ["Cu", "4i", 0.4899, 0, 0.183], ["Te", "4i", 0.1047, 0, 0.9601], ["Te", "4i", 0.3284, 0, 0.6892], ["Te", "4i", 0.4384, 0, 0.3553]], "relaxed_in": "r²SCAN+rVV10", "starting_structure": "a calculated one from the Alexandria database"}, "values": {"mean_charges_e": {"Na": 0.84, "Cu": 0.2, "Te": -0.69}, "charges_of_unlike_sites_e": {"Te1": -0.67, "Te2": -0.75, "Te3": -0.66}, "mean_basin_volumes_Å3": {"Na": 10.0, "Cu": 15.0, "Te": 41.4}}, "ground_state": {"method": "r²SCAN+rVV10", "program": "our DFT code", "energy_above_hull_meV_per_atom": 30, "magnetic_order": "none"}, "run_times": {"this_property": ["Our DFT code, r²SCAN+rVV10 single point with Bader charges (14 atoms, 288 k-points): 46 s on 16 vCPUs (Intel Xeon)."]}}